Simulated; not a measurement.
{"formula": "Tb", "space_group": "P6_3/mmc", "property": "relaxed structure and ground state", "method": {"name": "vdW-DF2", "program": "VASP 6.6.1", "in_general": "The crystal is relaxed with density functional theory in VASP, a plane-wave PAW code, using vdW-DF2, a nonlocal van der Waals functional, with spin. DFT starts from a learned potential's guess (PET-MAD or PET-OMat) where that lies near the starting structure, and from the starting structure too where the guess goes far. A few collinear magnetic orders are tried wherever a moment survives, and the relaxation keeps the starting symmetry unless such an order lowers it. All this is at 0 K, for perfectly ordered crystals, without zero-point energy, spin–orbit coupling or a Hubbard U. VASP gives the energies, forces and stresses, and our own optimiser moves the atoms and the cell, with the stress corrected for the finite cutoff.", "caveats": ["Holding 4f in the core can leave false steps in formation energy against La and Lu, which keep it in the valence. We haven't measured them in vdW-DF2. A frozen 4f shell overstates the lanthanides' contraction. In our r²SCAN tests against measured cells, insulators' volumes were typically 2% too large with Pr or Nd and 1 to 2% too small with Dy to Tm, against 0.5% too large with Y, La or Lu.", "Our PAW files hold the 4f electrons of Tb in the core, as those of a trivalent ion, so its 4f moments and levels are left out unless a method treats that shell by name."]}, "notes": ["Tb is calculated as trivalent, with its 4f electrons held in the core, so their moment and levels are left out.", "Holding 4f in the core can leave false steps in formation energy against La and Lu, which keep it in the valence. We haven't measured them in vdW-DF2. A frozen 4f shell overstates the lanthanides' contraction. In our r²SCAN tests against measured cells, insulators' volumes were typically 2% too large with Pr or Nd and 1 to 2% too small with Dy to Tm, against 0.5% too large with Y, La or Lu."], "structure": {"cell": {"a": 3.678, "c": 5.769}, "sites": [["Tb", "2c", "1/3", "2/3", 0.25]], "relaxed_in": "vdW-DF2", "starting_structure": "a measured one from the Crystallography Open Database", "before_relaxation": {"space_group": "P6_3/mmc", "cell": {"a": 3.601, "c": 5.694}, "sites": [["Tb", "2c", "1/3", "2/3", 0.25]]}}, "values": {"volume_Å3_per_atom": 33.78, "density_g_per_cm3": 7.81, "formation_energy_eV_per_atom": 0.0, "band_gap_eV": 0.0, "magnetic_order_without_4f_moments": "none"}, "measured": ["Measured at an unlisted temperature: a = 3.601 Å and c = 5.694 Å (Spedding et al., Acta Crystallographica, 1956; COD 9010992). The relaxed volume is 5.7% larger."], "notes_on_the_results": {"notes": ["Relaxed Tb: space group P6_3/mmc, 2 atoms in the primitive cell, 33.78 Å³ per atom, 7.81 g/cm³", "Neighbours: Tb has 12 Tb (6 at 3.58 and 6 at 3.68 Å) [anticuboctahedron].", "Formation energy: 0.000 eV per atom, from hcp Tb (space group P6_3/mmc).", "Magnetism: no moments. No lower state came from starting with parallel or opposed spins. Tb's 4f moment is left out, since its 4f electrons are held in the core.", "Band gap (vdW-DF2): none, so it is a metal. The density of states at the Fermi level, averaged over about 0.1 eV, is 2.09 per eV per atom."]}, "run_times": {"this_calculation": ["VASP, vdW-DF2 single point, 7 runs (light settings): from 10 s (2 atoms, 756 k-points) to 89 s (4 atoms, 378 k-points, spin-polarised) on 16 vCPUs, summing to 3.9 min.", "The learned potential PET-OMat, finite-difference Hessian to precondition DFT's relaxation, 2 runs (2 atoms): 11 to 13 s each on 4 vCPUs (Intel Xeon).", "VASP, vdW-DF2 relaxation, 2 runs (2 atoms, 4 steps): 83 s (847 k-points) and 83 s (2,025 k-points) on 16 vCPUs (AMD EPYC).", "VASP, vdW-DF2 single point with band energies (2 atoms, 847 k-points, bands at 138 k-points): 29 s on 16 vCPUs (AMD EPYC).", "Together these used 1.9 vCPU-hours."]}}